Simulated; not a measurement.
{"formula": "Dy(IO3)3", "space_group": "P2_1/c", "property": "point defect", "of": {"defect": "interstitial O"}, "method": {"name": "DD-RSH-CAM supercell at one k-point, with the atoms held where r²SCAN left them after a search in PBEsol, and corrected for its size", "program": "VASP 6.6.1, with our DFT code for the band gap and the permittivities, and pydefect 0.10.1 for the correction"}, "notes": ["Charges from +4 to −2 were calculated, in a supercell of 104 atoms whose images lie 11.1 Å apart. There, at one mean-value k-point, away from Γ, VASP relaxed 25 defect structures with PBEsol, and then, with r²SCAN, the best at each charge that the defect held. A relaxation stops, often at its first step in the second functional, once it is predicted to gain under 4 meV more in the first or 8 meV in the second, and that gain is counted. One that runs out of steps may have up to 50 meV left. The size correction (after Kumagai and Oba) uses a static permittivity of 8.3 to 9.8 by axis.", "Each charge's spin was chosen at a k-point that splits degenerate levels, and in PBEsol unless another came close there, so a higher one may be the true one. Only its likeliest places were calculated, so a lower one may have been missed. Only the nearest neighbours are listed, so longer bonds may be left out.", "The remaining notes are on the crystal's structure and ground state.", "Dy is calculated as trivalent, with its 4f electrons held in the core, so their moment and levels are left out. Its PAW file is pslibrary's, regenerated with an added f projector that was set by agreement with VASP.", "The gap in r²SCAN is usually too narrow, but the 4f levels that are left out, above all Pr's and Tb's, can really lie inside a wide gap, and make the real one narrower still.", "The ground state's values with spin–orbit coupling are our DFT code's without it, plus the changes that VASP finds in r²SCAN, since our DFT code can't add it with our PAW files that hold 4f electrons in the core."], "caution": "Some of these results are doubtful; see the notes after them.", "values": {"host_band_gap_eV": 6.32, "stable_charges": [3, 2, 0, -1, -2], "transition_levels": [{"charges": "+3/+2", "above_valence_band_eV": 0.66, "below_conduction_band_eV": 5.66}, {"charges": "+2/0", "above_valence_band_eV": 2.46, "below_conduction_band_eV": 3.86}, {"charges": "0/-1", "above_valence_band_eV": 3.53, "below_conduction_band_eV": 2.79}, {"charges": "-1/-2", "above_valence_band_eV": 3.78, "below_conduction_band_eV": 2.54}]}, "structure": {"cell": {"a": 7.072, "b": 8.544, "c": 13.354, "beta": 99.3}, "sites": [["Dy", "4e", 0.17, 0.2426, 0.1452], ["I", "4e", 0.1641, 0.704, 0.1107], ["I", "4e", 0.2683, 0.025, 0.8894], ["I", "4e", 0.3298, 0.5448, 0.8558], ["O", "4e", 0.0206, 0.5268, 0.3893], ["O", "4e", 0.0313, 0.167, 0.4915], ["O", "4e", 0.1503, 0.6971, 0.8233], ["O", "4e", 0.1489, 0.5236, 0.1807], ["O", "4e", 0.2217, 0.2119, 0.8234], ["O", "4e", 0.3221, 0.0847, 0.0201], ["O", "4e", 0.3369, 0.0307, 0.2296], ["O", "4e", 0.3664, 0.6633, 0.0474], ["O", "4e", 0.4675, 0.1716, 0.6399]], "relaxed_in": "r²SCAN", "starting_structure": "a calculated one from the Materials Project"}, "ground_state": {"method": "r²SCAN", "program": "our DFT code", "energy_above_hull_meV_per_atom": 0, "magnetic_order_without_4f_moments": "none"}, "notes_on_the_results": {"notes": ["VASP then ran DD-RSH-CAM on eight of the defect's structures and on the perfect cell, with the atoms held. Those are the states that were stable in r²SCAN or might become so, and the hybrid hasn't tested any other charge. The valence-band top is the perfect cell's highest level, moved by r²SCAN's step from its k-point to the true top, and the gap of 6.3 eV is DD-RSH-CAM's by our DFT code. These values leave out spin–orbit coupling, which narrows the ground state's gap by 0.05 eV. The 4f electrons of Dy are held in the core, so any band edge, level or trapping that they would bring is left out. DD-RSH-CAM's share of exact exchange falls from 100% at short range to 27% at long range, which is the inverse of the crystal's electronic permittivity, and is half way between at 0.4 Å.", "As the Fermi level rises through the gap, the defect's charge goes from +3 to +2, then 0, then −1, then −2. (+3/+2) lies 0.66 eV above the valence-band top and 5.66 eV below the conduction-band bottom. (+2/0) lies 2.46 eV above the valence-band top and 3.86 eV below the conduction-band bottom. It takes more than one electron at once (negative U), and there the charge +1 lies 0.14 eV higher. (0/−1) lies 3.53 eV above the valence-band top and 2.79 eV below the conduction-band bottom. (−1/−2) lies 3.78 eV above the valence-band top and 2.54 eV below the conduction-band bottom.", "Counting from the valence-band top, the study from r²SCAN's energies, in HSE06's gap of 4.9 eV, has (+3/+2) at 0.16 eV; (+2/+1) at 1.16 eV; (+1/0) at 1.37 eV; (0/−1) unsettled at 2.42 eV; (−1/−2) at 2.81 eV. That puts (+3/+2) 4.74 eV, (+2/+1) 3.74 eV, (+1/0) 3.53 eV and (−1/−2) 2.09 eV below HSE06's conduction-band bottom. That study's energy at a charge of −1 isn't plain r²SCAN's, whose self-interaction tends to spread a carrier. The trapped hole's energy is taken from its orbital, as calculated in the same structure without that carrier.", "At a charge of −2, it has 1 I at 1.83 Å, and one O atom has moved 0.9 Å off its site. At a charge of −1, with one unpaired electron and 78% of the atoms' spin on two O, it has 1 I at 1.82 Å, and one O atom has moved 0.9 Å away from it. At a charge of 0, it has 1 O at 1.40 Å, and one O atom has moved 0.7 Å away from it. At a charge of +2, with two unpaired electrons and 96% of the atoms' spin on two O, it has 1 O at 1.23 Å, and one I atom has moved 1.0 Å away from it. At a charge of +3, with one unpaired electron and 79% of the atoms' spin on two O, it has 2 O at 1.34 to 1.37 Å, and 3 O atoms have moved 0.7 to 0.9 Å off their sites.", "At a charge of +4, DD-RSH-CAM leaves a force of 4.7 eV/Å, net of any in the perfect cell, on an atom of a localised state that misses being stable by 0.43 eV, so that state might gain up to some tenths of an eV by relaxing. With self-interaction taken out, the study in r²SCAN traps a hole 2.81 eV from the valence-band top, at a charge of −1. Methods can differ by half an eV or more on such a carrier, even on one structure.", "At a charge of +4 at least one starting structure didn't settle, or rearranged the whole cell, and is left out.", "In the study in r²SCAN, the last hole at a charge of +3 is bound hardly more deeply, if at all, than one that traps itself in the perfect crystal, which gains 0.80 eV with its self-interaction avoided. So it may belong or pass to the host, and that charge may not be stable. In our tests on nine oxides of Zn, Cd or main-group metals, DD-RSH-CAM's gap was always wider than the measured one, by 0.7 eV on average. So this gap may be too wide, and levels may lie nearer one edge or both than is given.", "Another form of this crystal is 5 meV per atom lower, so this one may be unstable to a distortion that this supercell can't hold."], "on_the_method": {"known_error": "This sort of defect wasn't checked systematically, but donors' levels deeper than 0.1 eV were 0.4 eV from measured ones on average, and anion vacancies' 0.2 eV."}}, "run_times": {"this_property": ["Our DFT code, r²SCAN DFPT permittivity and Born charges with their ground state (52 atoms, 18 k-points, 32-point k-mesh for the field's response in a reduced basis): 13 min on 16 vCPUs (AMD EPYC).", "Our DFT code, RPA@r²SCAN dielectric matrix at one q-point with its ground state (52 atoms, 2 k-points, 3,322 empty bands, 100 eV screening cutoff): 7.1 min on 16 vCPUs (Intel Xeon).", "Our DFT code, DD-RSH-CAM single point (52 atoms, 12 k-points): 9.6 min on 32 vCPUs (Intel Xeon).", "Our DFT code, DD-RSH-CAM's screened stand-in single point with band energies (52 atoms, 12 k-points, bands at 3 k-points): 11 min on 32 vCPUs (Intel Xeon).", "Our DFT code, r²SCAN single point (52 atoms, 18 k-points): 11 s on 16 vCPUs (AMD EPYC).", "Our DFT code, HSE06 single point with band energies (52 atoms, 12 k-points, bands at 3 k-points): 6.0 min on 32 vCPUs (AMD EPYC).", "Our DFT code, r²SCAN single point with band energies (52 atoms, 24 k-points, bands at 4 k-points): 29 s on 16 vCPUs (AMD EPYC).", "Our DFT code, r²SCAN DFPT Γ-point phonons, permittivity and Born charges with their ground state (52 atoms, 18 k-points, 32-point k-mesh for the field's response in a reduced basis): 1.8 h on 16 vCPUs (AMD EPYC).", "pydefect, finite-size charge corrections, 43 runs: 2 to 6 s each on 4 vCPUs, summing to 1.9 min.", "Its runs, timed or not, include those on the perfect crystal, and the semilocal search for the defect's structures."]}}